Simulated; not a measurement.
{"formula": "Dy5Tl3", "space_group": "P6_3/mcm", "property": "optical response and colour of a metal", "method": {"name": "r²SCAN", "program": "our DFT code", "known_error": "In our tests on 21 metals, its reflectance near 633 nm missed the measured one by 4 percentage points in the median, but by 19 to 28 in copper, TiN and AuAl₂, and in an earlier test by 38 in VN."}, "notes": ["The spectrum is that of independent particles, without local fields or spin–orbit coupling. The free electrons' damping isn't calculated, but taken as 0.1 eV. The transitions between bands are smeared by 0.1 eV, and their lifetimes, which would smooth peaks and dips, are left out.", "A reflectance is a flat surface's at normal incidence, and the colour is that of its mirror reflection in daylight. They and ε are means over polarisations. The film is free-standing and has that mean ε, and the sunlight is AM1.5G. The sphere is far smaller than the wavelength, and a value for a range is a mean over photon energy.", "The 4f electrons of Dy are held in the core, so every transition from or to them is missing.", "The lowest plasmon is taken as the first energy at which ε₁ rises through zero with an ε₂ under 2, or under 5 if that zero is sharp. The strongest peak of energy loss can lie far higher. Over 8 eV ε₁ often grazes zero, so the plasmon can be many eV wide, and another zero could have counted. Its energy hasn't been tested against measurement.", "The remaining notes are on the crystal's structure and ground state.", "Dy is calculated as trivalent, with its 4f electrons held in the core, so their moment and levels are left out. Its PAW file is pslibrary's, regenerated with an added f projector that was set by agreement with VASP.", "The ground state's values with spin–orbit coupling are our DFT code's without it, plus the changes that VASP finds in r²SCAN, since our DFT code can't add it with our PAW files that hold 4f electrons in the core."], "structure": {"cell": {"a": 8.959, "c": 6.639}, "sites": [["Dy", "4d", "1/3", "2/3", 0], ["Dy", "6g", 0.2367, 0, 0.25], ["Tl", "6g", 0.5976, 0, 0.25]], "relaxed_in": "r²SCAN", "starting_structure": "a calculated one from the Materials Project"}, "values": {"unscreened_plasma_energy_of_free_electrons_eV": 1.75, "least_unscreened_plasma_energy_over_polarisations_eV": 1.6, "polarisation_of_plasmon_and_onset": "along c", "lowest_plasmon_eV": 12.69, "interband_onset_eV": null, "reflectance_percent": {"450 nm": 46, "550 nm": 55, "633 nm": 52, "650 nm": 51}, "permittivity_at_633_nm": {"ε1": 1.3, "ε2": 19}, "interband_ε2": {"0.5 eV": 44, "0.75 eV": 32, "1 eV": 23, "1.25 eV": 21, "1.5 eV": 23, "2 eV": 19, "3 eV": 8.0, "5 eV": 9.9}, "colour_CIELAB": {"L*": 78, "a*": -1, "b*": 8, "C*": 8}, "sunlight_absorbed_by_an_opaque_piece_percent": 48, "daylight_through_a_10_nm_film_percent": 29, "width_of_hyperbolic_range_eV": 0.0, "absorption_of_a_small_sphere_in_water_um2_per_um3": {"400 to 700 nm": 21, "700 to 1350 nm": 5.6}, "mean_interband_ε2_from_800_to_2500_nm": 27}, "ground_state": {"method": "r²SCAN", "program": "our DFT code", "energy_above_hull_meV_per_atom": 15, "magnetic_order_without_4f_moments": "none"}, "notes_on_the_results": {"notes": ["The free electrons' plasma energy is 1.75 eV (1.6 across c and 2.0 along c). The plasmon is given for light polarised along c, where the crystal conducts best. That polarisation's ε₁ first rises through zero at 0.57 eV, but with an ε₂ of 35 that is too damped to count as a plasmon. The lowest zero that is sharp, or has little loss, is the plasmon at 12.69 eV.", "Up to 8 eV, the mean ε₂ of the transitions between bands has a local peak of 11 at 4.8 eV. For light polarised along c, the ε₂ of the transitions between bands is already over 1 at 0.3 eV, the lowest energy that is looked at, so no onset is given. A clear window, in which it stays under 1 just above the plasmon, is looked for only where the plasmon lies under 5 eV.", "At 633 nm, by axis, ε is 4.1 + 18i across c and −4.4 + 20i along c. Depending on the polarisation, it reflects 49% across c and 58% along c, a contrast of 9 points.", "Between 0.5 and 5 eV, a small sphere of it in water absorbs with its most prominent peak at 3.94 eV, where its cross-section for each volume is 41 μm² per μm³ and ε is 0.29 + 6.8i for the polarisation that absorbs most. By 5 eV that cross-section has risen further, to 54. The sphere's plasmon needs ε₁ near −3.5 and a small ε₂.", "From 1.68 eV to 2.11 eV, ε₁ is negative for one polarisation and positive for another, and that is the widest of several such stretches. But to count as hyperbolic it has to be larger in size than ε₂ in both, and no such range is 0.05 eV wide. Within that stretch it comes nearest at 1.88 eV, where ε is 3.9 + 17i across c and −4.8 + 21i along c.", "The remaining notes are on the crystal's structure and ground state.", "Its lanthanide's own metal may have a lower magnetic order or stacking than we have counted, which could raise the energy above the hull slightly.", "In r²SCAN the crystal came out without moments, but a metal with much Dy can have a lower state with weak 5d moments, as the element has. Its formation energy, and any height above the hull, would then be slightly too high."]}, "run_times": {"this_property": ["Our DFT code, r²SCAN single point with independent-particle optics (16 atoms, 175 k-points, 175 empty bands): 82 min on 4 vCPUs (AMD EPYC)."]}}